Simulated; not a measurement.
{"formula": "In2Si2O7", "space_group": "C2/m", "property": "barrier to an ion's migration", "of": {"ion": "In", "charge": 3, "mechanism": "vacancy", "path": "the easiest"}, "method": {"name": "r²SCAN in a supercell, on paths from nudged elastic bands in the learned potential PET-MAD", "program": "The DFT code, with UPET 0.3.1 and ASE 3.30 for the paths"}, "notes": ["The barrier is the least energy, above the lowest form of one isolated vacancy, at which the hops that were found join into an endless path. The energy to make the vacancy, its binding to other defects, and zero-point motion are left out.", "The supercell has 55 atoms and repeats every 8.6 Å, with the crystal's lattice held. The vacancy is made by removing In³⁺, against a uniform background charge, so no polaron goes with it. A real vacancy may take a lower charge than that.", "The potential's own values come from structures that the learned potential PET-MAD relaxed and DFT didn't. The potential was trained on r²SCAN, and has no notion of charge.", "Within one search, any second potential only recalculates the energies, with no atom moved, and its figures aren't given here.", "Fixed settings of the search for hops, unless a run says otherwise: BFGS relaxes the defect's forms to 0.015 eV/Å or for 150 steps, whichever comes first. A band starts with 5 to 9 images between its ends, and has springs of 1 eV/Å² and the improved tangent. FIRE moves it to 0.3 eV/Å or for 25 steps, and then, with its top image climbing and looser limits for the others, to 0.04 eV/Å or for 80 steps. A band that passes a resting place is split there. A top image that hasn't settled is then moved on its own, by BFGS. A hop is given up if its ends relax to other places, if over 0.12 eV/Å is left on its top image, or if an atom jumps over 2.2 Å between images. In a larger cell BFGS relaxes each form and saddle to 0.01 eV/Å or for 110 steps, with a saddle kept from moving along its band. Any band still running 120 minutes into the search is stopped, and so is any relaxation at 180 minutes.", "Fixed settings of DFT's correction of a hop: it takes up to 10 quasi-Newton steps, which start from the potential's force constants and move no atom over 0.2 Å. They end once the next is predicted to change the energy by under 0.02 eV, or 0.06 after the last that is allowed, and that change is added. A saddle whose first forces reach 0.15 eV/Å (rms) is also tested by a step off it, if any step is left.", "The remaining notes are on the crystal's structure and ground state.", "The gap in r²SCAN is typically 20 to 30% too narrow, by our tests."], "caution": "Some of these results are doubtful; see the notes after them.", "values": {"barrier_eV": 2.03, "path_crosses_the_crystal": "along a", "hops_calculated_in_DFT": [{"between": "two In sites", "length_Å": 3.47, "direction": "in the ab plane", "saddle_above_the_lowest_form_eV": 2.03}, {"between": "two In sites", "length_Å": 4.71, "direction": "along c", "saddle_above_the_lowest_form_eV": 2.19}], "energy_above_the_lowest_form_eV": {"the plain vacancy": 0.0, "the form that turned up along a path": 0.02}, "neighbours_of_the_moving_ion": {"at_the_limiting_saddle": "3 O at 1.94 to 2.18 Å, 1 more O at 2.38 Å and 3 Si at 2.87 to 3.36 Å", "nearest_other_atom_there": "O at 3.13 Å", "nearest_O_there_had_they_not_moved": "1.45 to 2.29 Å", "nearest_O_when_it_is_on_its_lattice_site": "6 at 2.12 to 2.25 Å"}, "by_the_learned_potential_alone": {"barrier_without_size_correction_eV": null, "energies_along_the_limiting_hop_without_size_correction_eV": [0.79, 1.11, 1.85, 2.6, 2.82, 2.55, 1.73, 1.06, 0.8], "limiting_hop_bows_by_Å": 0.8}}, "structure": {"cell": {"a": 6.65, "b": 8.634, "c": 4.711, "beta": 102.82}, "sites": [["In", "4g", 0, 0.3078, 0], ["Si", "4i", 0.2201, 0, 0.4101], ["O", "2c", 0, 0, 0.5], ["O", "4i", 0.3897, 0, 0.7171], ["O", "8j", 0.2348, 0.1557, 0.2186]], "relaxed_in": "r²SCAN", "starting_structure": "a measured one from the Crystallography Open Database"}, "ground_state": {"method": "r²SCAN", "program": "dft", "energy_above_hull_meV_per_atom": 0, "magnetic_order": "none"}, "notes_on_the_results": {"notes": ["As the potential relaxes it in this supercell, without DFT, the vacancy can rest in several forms. The lowest turned up only along one of the paths, and is on a single site. Another, which is 0.79 eV higher, is on a single site too, with the atoms round it relaxed differently.", "The barrier isn't corrected for the strain between the defect and its periodic copies, which is often worth 0.1 eV. The potential's correction, from a cell of 275 atoms (15.8 Å), wasn't applied, since the potential is too far from r²SCAN here. By a sum over point charges, the charge's interaction with its copies makes the barrier too high by about 2.0 eV divided by the static permittivity, which wasn't calculated.", "On the potential's vacancy and saddle, r²SCAN found forces of 0.79 eV/Å (rms). Relaxing them in r²SCAN moved atoms by up to 0.19 Å. That took 4 steps for the vacancy and 3 steps for the saddle.", "Joining hops into one network in all three directions takes 2.88 eV, by a calculation that rests partly on structures which only the potential relaxed.", "The potential's own barrier has no value, since the vacancy's forms shift against each other by 1.55 eV between supercells of 55 and 275 atoms. Taken as they stand, its energies give 2.82 eV in this supercell.", "The search follows a limited number of forms and hops, and can miss a lower path. Of 7 candidate hops, 4 were followed to a saddle."]}, "run_times": {"this_property": ["The learned potential PET-MAD, relaxations and nudged elastic bands for a vacancy's hops (54 atoms, at least 4 paths, minima and saddles relaxed again with 274 atoms): 4.8 min on 16 vCPUs (Intel Xeon).", "The learned potential PET-MAD, finite-difference Hessian to precondition DFT's steps, 4 runs (54 atoms): 41 to 44 s each on 4 vCPUs (AMD EPYC), summing to 2.9 min.", "r²SCAN single point, 31 runs (54 atoms, 1 k-point, charged cell): 6 to 13 s each on 4 vCPUs (AMD EPYC), summing to 5.0 min.", "Together these used 1.8 vCPU-hours."]}}